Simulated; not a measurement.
{"formula": "Ba3(BO3)P", "space_group": "P6_3/mmc", "property": "point defect", "of": {"defect": "P vacancy"}, "method": {"name": "HSE06 supercell at one k-point, with the atoms held where r²SCAN left them after a search in PBEsol, and corrected for its size", "program": "VASP 6.6.1, with our DFT code for the band gap and the permittivities, and pydefect 0.10.1 for the correction", "known_error": "Seven anion vacancies' levels were 0.5 eV from measured ones on average."}, "notes": ["Charges from +3 to +1 were calculated, in a supercell of 48 atoms whose images lie 9.6 Å apart. There, at one mean-value k-point, away from Γ, VASP relaxed five defect structures with PBEsol, and then, with r²SCAN, the best at each charge that the defect held. A relaxation stops, often at its first step in the second functional, once it is predicted to gain under 4 meV more in the first or 8 meV in the second, and that gain is counted. One that runs out of steps may have up to 50 meV left. The size correction (after Kumagai and Oba) uses a static permittivity of 14.5 to 15.4 by axis.", "The remaining notes are on the crystal's structure and ground state.", "The gap in r²SCAN is typically 20 to 30% too narrow, by our tests."], "caution": "Some of these results are doubtful; see the notes after them.", "values": {"host_band_gap_eV": 2.27, "stable_charges": [2, 1, 0], "further_charges_may_be_stable": true, "transition_levels": [{"charges": "+2/+1", "above_valence_band_eV": 0.83, "below_conduction_band_eV": 1.43}, {"charges": "+1/0", "above_valence_band_eV": null, "below_conduction_band_eV": null}]}, "structure": {"cell": {"a": 5.515, "c": 13.615}, "sites": [["Ba", "2b", 0, 0, 0.25], ["Ba", "4f", "1/3", "2/3", 0.5989], ["B", "2c", "1/3", "2/3", 0.25], ["P", "2a", 0, 0, 0], ["O", "6h", 0.4785, 0.957, 0.25]], "relaxed_in": "r²SCAN", "starting_structure": "a measured one from the Crystallography Open Database"}, "ground_state": {"method": "r²SCAN", "program": "our DFT code", "energy_above_hull_meV_per_atom": 0, "magnetic_order": "none"}, "notes_on_the_results": {"notes": ["VASP then ran HSE06 on three of the defect's structures and on the perfect cell, with the atoms held. Those are the states that were stable in r²SCAN or might become so, and the hybrid hasn't tested any other charge. The valence-band top is the perfect cell's highest level, moved by r²SCAN's step from its k-point to the true top, and the gap of 2.3 eV is HSE06's by our DFT code.", "As the Fermi level rises through the gap, the defect's charge goes from +2 to +1, then 0. (+2/+1) lies 0.83 eV above the valence-band top and 1.43 eV below the conduction-band bottom. (+1/0) isn't settled: at a charge of 0, its electron might trap itself in so polar a crystal, and no distortion that would trap it was calculated. It isn't known whether the defect can turn negative.", "Counting from the valence-band top, the study from r²SCAN's energies, in the same gap, has (+2/+1) at 0.89 eV; (+1/0) not settled.", "At a charge of +2, with one unpaired electron, its 8 nearest Ba (at first 3.40 to 3.46 Å away) move about 0.15 Å outwards. At a charge of +1, its 8 nearest Ba (at first 3.40 to 3.46 Å away) move about 0.1 Å outwards."]}, "run_times": {"this_property": ["Our DFT code, r²SCAN single point (16 atoms, 32 k-points): 7 s on 4 vCPUs (AMD EPYC).", "Our DFT code, HSE06 single point with band energies (16 atoms, 32 k-points, bands at 1 k-point): 40 s on 16 vCPUs (AMD EPYC).", "Our DFT code, r²SCAN single point with band energies (16 atoms, 81 k-points, bands at 4 k-points): 11 s on 4 vCPUs (AMD EPYC).", "Our DFT code, r²SCAN DFPT Γ-point phonons, permittivity and Born charges with their ground state (16 atoms, 50 k-points, further k-points of its own for the field's response): 51 s on 16 vCPUs (AMD EPYC).", "pydefect, finite-size charge corrections, 13 runs: 2 to 4 s each on 4 vCPUs, summing to 30 s.", "Its runs, timed or not, include those on the perfect crystal, and the semilocal search for the defect's structures."]}}